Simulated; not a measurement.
{"title": "GeCl₂(g) → GeCl₂*, at the two atoms of one dimer (bare Si and bare Si) on Si(001)-2×1", "sort": "addition to dangling bonds", "process": "epitaxy on Si from the vapour, or its doping, pretreatment or contamination", "equation": "GeCl₂(g) → GeCl₂*", "surface": "Si(001)-2×1: rows of dimers, eight to a cell. It is clean. The site is the two atoms of one dimer (Si and Si), which are bare. In the equation, * marks a group on the surface.", "molecules": ["dichlorogermylene"], "series": [{"series": "addition to dangling bonds, as the reaction changes (crystal: Si; face: (001)-2×1; cover of the other sites: none; at the two atoms of one dimer (bare Si and bare Si))", "what_changes": "the reaction", "here": "GeCl₂(g) → GeCl₂*"}, {"series": "addition to dangling bonds, as the crystal changes (reaction: GeCl₂(g) → GeCl₂*; face: (001)-2×1; cover of the other sites: none; site: the two atoms of one dimer)", "what_changes": "the crystal", "here": "Si, at the two atoms of one dimer (bare Si and bare Si)"}, {"series": "addition to dangling bonds, as the face changes (reaction: GeCl₂(g) → GeCl₂*; crystal: Si; cover of the other sites: none)", "what_changes": "the face", "here": "(001)-2×1, at the two atoms of one dimer (bare Si and bare Si)"}, {"series": "addition to dangling bonds, as the cover of the other sites changes (reaction: GeCl₂(g) → GeCl₂*; crystal: Si; face: (001)-2×1; at the two atoms of one dimer (bare Si and bare Si))", "what_changes": "the cover of the other sites", "here": "none"}, {"series": "addition to dangling bonds, as the site changes (reaction: GeCl₂(g) → GeCl₂*; crystal: Si; face: (001)-2×1; cover of the other sites: none)", "what_changes": "the site", "here": "at the two atoms of one dimer (bare Si and bare Si)"}, {"series": "addition to dangling bonds, as the site's atoms change (reaction: GeCl₂(g) → GeCl₂*; crystal: Si; face: (001)-2×1; cover of the other sites: none; site: the two atoms of one dimer)", "what_changes": "the site's atoms", "here": "at the two atoms of one dimer (bare Si and bare Si)"}], "method": {"slab": "The slab has 7 atomic layers, and was built at the bulk's r²SCAN+rVV10 lattice constants. Its lowest two layers are held, as is the underside's ending of H. The top's reconstruction and cover were chosen, and weren't tested against others. For this record DFT relaxed all but the 64 held atoms of the slab's 144 (Si₁₁₂H₃₂), in a periodic cell of 15.37 by 15.37 Å at 90° (2.36 nm²) that is 27.5 Å high.", "dft": "Plane-wave PAW DFT in our DFT code, with a cutoff of 510 eV (around which the plane waves fade out), the single k-point (0.25, 0.25), Gaussian smearing of 0.02 eV and a dipole correction. Each gas is one molecule in a box, at the same cutoff. Structures were converged on r²SCAN+rVV10's own forces, to 0.03 eV/Å unless a doubt says otherwise, by our optimiser, in which a learned potential only chooses the next point. Each energy is then a single point with a search for lower electronic states, magnetic ones included. The values in HSE06-D3(BJ), rev-vdW-DF2 and RPBE are such single points on r²SCAN+rVV10's structures, and not those methods' own minima or saddles. RPBE has no dispersion term, so can put a state that dispersion binds, as it does a large adsorbed molecule, far too high.", "search": "Paths were searched with the potential PET-MAD (PET-MAD-S 1.6, learned from r²SCAN without spin), with D3(BJ) added. From 1 choice of reacting atoms it relaxed 99 poses with the bonds half made, tried to climb from 7 of them to saddles, and drove the bonds from 26 other starts, and found 25 paths, repeats included. One of the lowest paths was then tried in DFT. A lower path, or another reaction altogether, may exist. Any barrier between the gas and the path's start wasn't searched for in DFT.", "zero_point_terms": "They are harmonic, from the vibrations of 9 atoms at and around the reacting bonds, with all the others held. Each is for r²SCAN+rVV10's own states, and needn't suit a method whose value is between others. "}, "known_errors": ["This sort of step missed our check against measurements. Against the measured activation energy of acetylene's sticking on Si(001), with zero-point terms added and the lowest of our mechanisms, r²SCAN+rVV10 was 0.50 eV too low (311% of its size). On the same structures the error was 0.48 eV (302%) in HSE06-D3(BJ), 0.41 eV (255%) in rev-vdW-DF2, 0.01 eV (6%) in RPBE. An apparent activation energy of sticking is only a rough measure of the saddle's energy from the gas.", "In 94 random steps of this kind, a second search with two to four times the tries found a path more than 0.1 eV lower, or one with no barrier, in 6, where barriers averaged 1.0 eV. Six slower ones hadn't ended, and neither search can find a mechanism that wasn't among its routes.", "On our structures, mostly of non-metals, VASP's single points repeated 133 of r²SCAN+rVV10's barriers to 0.008 eV on average (1% of their mean size), and 159 reaction energies to 0.012 eV (1%). A finer k-mesh moved such values by under 0.01 eV on average (under 1%), and by 0.17 eV at most.", "Energies are electronic ones, extrapolated to no smearing, with no zero-point, thermal or entropy terms and no spin–orbit coupling. They hold for this slab and coverage, and the slab's size wasn't varied for this case."], "doubts": ["Some of these results are doubtful; see the notes after them."], "reacting_bonds": {"site_and_mechanism": "the Ge atom bridges the two sites", "bonds_to_form": ["Ge145–Si11", "Ge145–Si12"]}, "outcome": "No barrier was found along this path. DFT followed it downhill to the reacted state. It starts 0.24 eV below the reactants apart, with the gas's nearest atom 4.1 Å from one of the surface's.", "values": [{"quantity": "barrier from the path's start to its end", "definition": "No saddle was found, in r²SCAN+rVV10. The other methods didn't test that.", "eV": {"r²SCAN+rVV10": 0.0}}, {"quantity": "reaction energy, with further reactions", "definition": "The energy of the path's end less that of the reactants apart. It's negative where the step releases energy. The product is the minimum in which this path ends, and may not be the lowest. It isn't that of the equation as written, since other bonds have changed too (in the path's end, Si7–Cl146 and Si8–Ge145 formed, and Ge145–Cl146 parted).", "eV": {"r²SCAN+rVV10": -2.41, "HSE06-D3(BJ)": -2.33, "rev-vdW-DF2": -2.04, "RPBE": -1.44}, "agreement": "The slab's 3 methods with dispersion agree on the sign, and span 0.37 eV, or 15% of r²SCAN+rVV10's value. RPBE, without dispersion, has the same sign as r²SCAN+rVV10.", "zero_point_term_to_add_eV": {"r²SCAN+rVV10": 0.04}}], "notes": ["HSE06-D3(BJ)'s values are less sure, since the program warned of the surface before the step and the path's end (dispersion reference change)."], "states": {"about": "All of these are r²SCAN+rVV10's, unless a key names another method. An atom's number is its place in the cell, and a bonded neighbour is any atom within about 1.3 times the sum of the covalent radii, which at a saddle can be a mere contact. Energies count from the surface before the step, with any arriving gas far away. Bader's charges are left out where their basins were doubtful, and on a slab with covalent bonds between like atoms, where their signs can mislead. Löwdin's are on another scale, and are too positive by the electrons that their orbitals miss, as their mean shows. A slab's gap and edges are those of the whole thin slab at its k-points, surface states and underside included, so they aren't the material's own. Those points omit Γ, so they can overstate even the slab's gap, and serve only to compare states. Where a molecule has no bound empty level, its LUMO is a state of its box. The dipole is the whole cell's, and is positive where its positive end is on top.", "in_order": [{"state": "the surface before the step", "is": "a minimum", "bonded_neighbours_Å": {"Si11": "Si12 2.34, Si23 2.39, Si27 2.39", "Si12": "Si24 2.33, Si28 2.33, Si11 2.34"}, "loewdin_charges_e": {"Si11": -0.12, "Si12": 0.24, "mean of all atoms": 0.04}, "gap_eV": {"r²SCAN+rVV10": 0.58, "HSE06-D3(BJ)": 0.96}, "band_edges_from_the_vacuum_eV": {"r²SCAN+rVV10": {"highest_filled": -5.34, "lowest_empty": -4.76}, "HSE06-D3(BJ)": {"highest_filled": -5.51, "lowest_empty": -4.55}}, "dipole_e_Å": -0.33}, {"state": "the arriving gas", "is": "a molecule of GeCl₂", "bonded_neighbours_Å": {"Ge145": "Cl146 2.18, Cl147 2.18"}, "loewdin_charges_e": {"Ge145": 0.61, "mean of all atoms": 0.05}, "homo_lumo_gap_eV": {"r²SCAN+rVV10": 3.62, "HSE06-D3(BJ)": 4.37}}, {"state": "the path's start", "is": "no minimum, but the point from which DFT's free relaxation began, as the potential's search placed it", "energy_eV": -0.24, "lengths_Å": {"Ge145–Si11": 4.12, "Ge145–Si12": 4.28}}, {"state": "the path's end", "is": "a minimum", "energy_eV": -2.41, "lengths_Å": {"Ge145–Si11": 2.56, "Ge145–Si12": 2.42}, "bonded_neighbours_Å": {"Si11": "Si23 2.34, Si27 2.40, Si12 2.43, Ge145 2.56", "Si12": "Si24 2.30, Si28 2.33, Si11 2.43, Ge145 2.42", "Ge145": "Cl147 2.18, Si12 2.42, Si11 2.56, Si8 2.81"}, "loewdin_charges_e": {"Si11": 0.01, "Si12": 0.03, "Ge145": 0.31, "mean of all atoms": 0.04}, "gap_eV": {"r²SCAN+rVV10": 0.64, "HSE06-D3(BJ)": 0.99}, "dipole_e_Å": -0.61, "other_bonds_since_the_reactants": "Si7–Cl146 and Si8–Ge145 formed, and Ge145–Cl146 parted"}]}, "structures": {"about": "Positions in Å of the reacting groups and the atoms that hold them, with the vacuum along +z. The slab is periodic in its plane, so two bonded atoms may be printed a cell apart. The minima and saddles are r²SCAN+rVV10's.", "the path's start": "Si7 8.67 3.84 14.55; Si8 10.91 3.85 15.28; Si11 8.32 7.68 15.29; Si12 10.56 7.69 14.55; Si23 7.79 5.87 13.82; Si24 11.43 5.66 13.81; Si27 7.79 9.50 13.82; Si28 11.43 9.72 13.81; Ge145 10.38 6.43 18.63; Cl146 8.85 5.02 19.31; Cl147 10.73 7.52 20.50", "the path's end": "Si7 8.25 3.83 14.86; Si8 10.61 4.11 14.99; Si11 8.54 7.49 15.01; Si12 10.95 7.70 14.78; Si23 7.75 5.75 13.65; Si24 11.44 5.80 13.58; Si27 7.79 9.49 13.92; Si28 11.47 9.76 13.81; Ge145 10.16 6.35 16.63; Cl146 7.45 3.90 16.79; Cl147 10.22 6.88 18.75"}, "notes_on_the_results": {"doubts": ["By the path's end, Si7–Cl146 and Si8–Ge145 formed, and Ge145–Cl146 parted too. The equation doesn't show that, and the energies include it."]}, "run_times": ["relaxations with the learned potential PET-MAD and D3(BJ) (144 atoms): 34 s on 8 vCPUs (AMD EPYC).", "r²SCAN+rVV10 relaxation in our DFT code, with the learned potential PET-MAD choosing the steps, 2 runs (144 atoms): 44 to 70 s each on 16 vCPUs (AMD EPYC).", "r²SCAN+rVV10 single point in our DFT code, with a search for lower electronic states, 4 runs (144 to 147 atoms): 110 to 394 s each on 16 vCPUs (AMD EPYC, Intel Xeon).", "search for the step's paths with the learned potential PET-MAD and D3(BJ) (147 atoms): 3,484 s on 16 vCPUs (AMD EPYC).", "r²SCAN+rVV10 relaxation of a molecule in our DFT code, with the learned potential PET-MAD choosing the steps (3 atoms): 22 s on 8 vCPUs (Intel Xeon).", "r²SCAN+rVV10 single point of a molecule in our DFT code, with a search for lower electronic states (3 atoms): 21 s on 8 vCPUs (AMD EPYC).", "r²SCAN+rVV10 search for saddles and their ends in our DFT code, with the learned potential PET-MAD choosing the steps (147 atoms): 397 s on 16 vCPUs (AMD EPYC).", "rev-vdW-DF2 single point of a molecule in our DFT code, with a search for lower electronic states (3 atoms): 19 s on 8 vCPUs (AMD EPYC).", "RPBE single point of a molecule in our DFT code, with a search for lower electronic states (3 atoms): 12 s on 8 vCPUs (AMD EPYC).", "HSE06-D3(BJ) single point of a molecule in our DFT code, with a search for lower electronic states (3 atoms): 21 s on 8 vCPUs (AMD EPYC).", "rev-vdW-DF2 single point in our DFT code, with a search for lower electronic states, 2 runs (144 to 147 atoms): 59 to 102 s each on 16 vCPUs (AMD EPYC).", "RPBE single point in our DFT code, with a search for lower electronic states, 2 runs (144 to 147 atoms): 51 to 101 s each on 16 vCPUs (AMD EPYC).", "HSE06-D3(BJ) single point in our DFT code, with a search for lower electronic states, 2 runs (144 to 147 atoms): 22 s each on one H200.", "r²SCAN+rVV10 force constants by finite differences in our DFT code, 2 runs (144 to 147 atoms): 368 to 1,339 s each on 16 vCPUs (AMD EPYC).", "r²SCAN+rVV10 force constants by finite differences in our DFT code (3 atoms): 50 s on 8 vCPUs (AMD EPYC)."]}